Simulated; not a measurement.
{"formula": "Ag2HgSiTeS3", "space_group": "Cm", "property": "band gap under pressure", "method": {"name": "r²SCAN+rVV10, from cells of slightly less and more volume with the shape and atoms relaxed, at 0 K", "program": "dft", "known_error": "In our tests of r²SCAN on nine mostly stiff crystals without moments, the gap's dE/d ln V was on average 1.0 eV from the measured one and its dE/dP 7 meV per GPa, though a soft crystal's error per GPa can be many times that."}, "notes": ["The slopes leave out spin–orbit coupling, which can change them.", "The remaining notes are on the crystal's structure and ground state.", "r²SCAN+rVV10 puts Cu's and Ag's filled d levels too high, so such a compound's gap is typically 0.6 to 1.1 eV too narrow, and can close."], "structure": {"cell": {"a": 8.231, "b": 7.89, "c": 7.065, "beta": 124.13}, "sites": [["Ag", "4b", 0, 0.2003, 0], ["Hg", "2a", 0.4474, 0, 0.4881], ["Si", "2a", 0.9356, 0, 0.4558], ["Te", "2a", 0.3026, 0, 0.7521], ["S", "2a", 0.8252, 0, 0.6646], ["S", "4b", 0.3562, 0.2822, 0.2413]], "relaxed_in": "r²SCAN+rVV10", "starting_structure": "a calculated one from the Open Quantum Materials Database"}, "values": {"gap_slope_with_pressure_meV_per_GPa": 39.9, "gap_slope_with_log_volume_eV": -1.99, "least_direct_gap_slope_with_log_volume_eV": -1.31, "hydrostatic_bulk_modulus_GPa": 50.0}, "ground_state": {"method": "r²SCAN+rVV10", "program": "dft", "energy_above_hull_meV_per_atom": 68, "band_gap_eV": 0.53, "band_gap_with_spin_orbit_eV": 0.53, "magnetic_order": "none"}, "notes_on_the_results": {"notes": ["With 2% less and more volume (steps of 0.02 in ln V), and the shape and atoms relaxed, the pressure changes by +1.05 and −0.95 GPa, which is a bulk modulus of 50.0 GPa. Each 1% of volume changes a by 0.22%, b by 0.42% and c by 0.35%, and the angles too.", "The r²SCAN+rVV10 gap changes by +43 meV when squeezed and by −37 meV when stretched, so dE/d ln V is −1.99 eV and dE/dP is 39.9 meV per GPa.", "The least direct gap changes by +26 meV when squeezed and by −26 meV when stretched, so its dE/d ln V is −1.31 eV and its dE/dP is 26.1 meV per GPa."]}, "run_times": {"this_property": ["r²SCAN+rVV10 relaxation in a fixed cell, 9 runs (8 atoms, 200 k-points): from 18 s (4 steps) to 32 s (6 steps) on 16 vCPUs (AMD EPYC), summing to 3.8 min.", "r²SCAN+rVV10 single point with band energies, 3 runs (8 atoms, 128 k-points, bands at 61 k-points): 7 to 14 s each on 16 vCPUs (AMD EPYC), summing to 30 s.", "Together these used 68 vCPU-minutes."]}}